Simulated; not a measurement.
{"formula": "CePt", "space_group": "Cmcm", "property": "relaxed structure and ground state", "method": {"name": "PBEsol", "program": "dft", "in_general": "The crystal is relaxed with density functional theory in a plane-wave PAW code, using PBEsol, a GGA functional, with spin. DFT starts from a learned potential's guess (PET-MAD or PET-OMat) where that lies near the starting structure, and from the starting structure too where the guess goes far. A few collinear magnetic orders are tried wherever a moment survives, and the relaxation keeps the starting symmetry unless such an order lowers it. All this is at 0 K, for perfectly ordered crystals, without zero-point energy, spin–orbit coupling, a Hubbard U or long-range dispersion forces."}, "notes": ["Ce's 4f electrons are in the valence. Functionals often place such levels poorly, and we haven't tested PBEsol on them."], "caution": "Some of these results are doubtful; see the notes after them.", "values": {"volume_Å3_per_atom": 22.51, "density_g_per_cm3": 12.36, "formation_energy_eV_per_atom": -0.958, "band_gap_eV": 0.0, "magnetic_order": "ferromagnetic", "net_spin_moment_μB_per_formula_unit": 0.41, "largest_atomic_spin_moment_μB": 0.36}, "structure": {"cell": {"a": 3.796, "b": 10.933, "c": 4.339}, "sites": [["Ce", "4c", 0, 0.1367, 0.25], ["Pt", "4c", 0, 0.4059, 0.25]], "relaxed_in": "PBEsol", "starting_structure": "a measured one from the Crystallography Open Database", "before_relaxation": {"space_group": "Cmcm", "cell": {"a": 3.884, "b": 10.845, "c": 4.516}, "sites": [["Ce", "4c", 0, 0.1362, 0.25], ["Pt", "4c", 0, 0.414, 0.25]]}}, "measured": ["Measured at an unlisted temperature: a = 3.884 Å, b = 10.845 Å and c = 4.516 Å (Blanco et al., Journal of Magnetism and Magnetic Materials 108, 51, 1992; COD 1539783). The relaxed volume is 5.3% smaller. In the measured cell, the relaxed fractional coordinates put every atom within 0.09 Å of its measured place. One Pt atom's 2 nearest Pt in the measured crystal lie at a mean of 2.93 Å, and in the relaxed one the same atoms lie at a mean of 2.99 Å. Either the calculation or the measurement may be at fault, since published coordinates are often much less sure than the cell."], "notes_on_the_results": {"notes": ["Relaxed CePt: space group Cmcm, 4 atoms in the primitive cell, 22.51 Å³ per atom, 12.36 g/cm³", "Neighbours: Ce has 7 Pt (4 at 2.92, 1 at 2.94 and 2 at 3.16 Å) and 8 Ce (2 at 3.69 and 6 at 3.80 Å). Pt has 7 Ce (4 at 2.92, 1 at 2.94 and 2 at 3.16 Å) and 2 Pt at 2.99 Å.", "Formation energy: −0.958 eV per atom, from fcc Ce (space group Fm-3m) and fcc Pt (space group Fm-3m).", "Magnetism: undecided, since the lowest states are too close to rank with confidence. One has opposed spins and no net moment, and the results here are for another, which is ferromagnetic, with a net moment of 0.41 μB per formula unit (μ₀M = 0.105 T). The moments within atomic spheres, whose radii are about 0.4 of each atom's shortest bond and so grow with it, are Ce 0.36 μB. DFT often gives a metal weak moments that the real one lacks, so these may not be real.", "This is the lowest state found from ten collinear starts. On the structure relaxed from parallel spins, rougher runs with fewer k-points give the states these energies in meV per Ce, by the share of Ce–Ce pairs that are opposed: parallel, 0; all at 3.69 Å, +1.6; no moments, +2.8. With the full k-points, and relaxed only where that promised a gain, the best other state lies 1.2 meV per Ce higher.", "Band gap (PBEsol): none, so it is a metal. The density of states at the Fermi level, averaged over about 0.1 eV, is 2.40 per eV per atom. Its spin polarisation is 46%, in favour of the majority spin."]}, "run_times": {"this_calculation": ["PBEsol single point, 13 runs: from 3 s (4 atoms, 420 k-points, light settings) to 2.8 min (8 atoms, 210 k-points, spin-polarised, light settings) on 4 vCPUs, summing to 14 min.", "PBEsol single point, 3 runs (8 atoms, spin-polarised): from 21 s (192 k-points, light settings) to 59 s (1,170 k-points) on 16 vCPUs (AMD EPYC), summing to 2.1 min.", "PBEsol relaxation, 2 runs (4 atoms, 400 k-points, spin-polarised, 7 steps): 2.2 to 4.2 min each on 4 vCPUs (Intel Xeon).", "PBEsol relaxation, 3 runs (4 atoms, 2,340 k-points): from 64 s (spin-polarised, 6 steps) to 1.9 min (7 steps) on 16 vCPUs, summing to 4.3 min.", "PBEsol single point with band energies (4 atoms, 2,340 k-points, bands at 369 k-points, spin-polarised): 56 s on 16 vCPUs (AMD EPYC).", "Together these used 3.3 vCPU-hours."]}}